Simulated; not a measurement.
{"material": "amorphous Ta₆₆N₃₄", "nominal_atomic_percent": {"N": 34.0, "Ta": 66.0}, "how_its_cells_were_made": "The learned potential PET-MAD-S 1.6 cooled 6 melts of about 100 atoms (starting temperature 4200 to 4500 K) at 93 to 300 K/ps, with its pressure corrected to DFT's, to 45% of their starting temperature, and then to 300 K in a few ps. VASP, in r²SCAN at one k-point, without spin, then relaxed each glass's atoms and volume at 0 K. Springs keep nitrogen atoms from pairing while a cell is hot, so a real melt might lose that nitrogen as gas. So fast a quench leaves more disorder than a real glass has, and the composition may really crystallise or unmix.", "cell": "Number 2 of 6. One cell's values scatter about the glass's.", "atoms_in_the_cell": {"N": 34, "Ta": 66}, "structure": {"method": "A learned potential's quench, relaxed in r²SCAN by VASP.", "cubic_cell_side_angstrom": 11.258, "positions_angstrom": {"N": [[6.1, 2.82, 2.79], [6.18, 6.51, 2.54], [3.35, 9.54, 3.3], [5.1, 0.05, 2.8], [6.19, 10.49, 0.3], [8.84, 4.77, 8.74], [1.33, 1.74, 10.65], [0.71, 6.17, 8.89], [9.27, 10.0, 7.33], [3.79, 4.82, 9.06], [1.03, 8.5, 10.42], [7.36, 0.9, 6.41], [3.68, 6.4, 1.22], [5.03, 2.83, 6.24], [9.88, 2.86, 10.8], [6.36, 5.56, 5.7], [3.66, 11.1, 6.83], [9.16, 4.52, 1.88], [8.17, 1.17, 1.08], [5.67, 2.02, 11.07], [10.39, 2.63, 4.09], [9.24, 6.09, 5.28], [0.17, 5.26, 3.38], [11.02, 7.89, 7.28], [2.71, 0.11, 1.0], [7.04, 4.5, 10.83], [3.45, 0.27, 9.5], [10.9, 10.22, 2.62], [7.83, 9.7, 3.57], [3.07, 2.18, 4.08], [1.49, 5.07, 6.06], [2.29, 3.85, 1.66], [1.72, 8.16, 5.19], [0.76, 7.49, 1.55]], "Ta": [[10.01, 6.43, 8.58], [2.0, 4.89, 8.14], [8.8, 2.18, 5.66], [3.93, 1.75, 7.79], [5.75, 10.89, 6.68], [10.14, 6.47, 2.04], [1.37, 2.28, 8.57], [1.61, 8.03, 8.44], [1.38, 8.73, 3.15], [0.7, 3.46, 0.3], [8.21, 10.48, 11.0], [4.33, 6.79, 8.92], [7.12, 4.63, 2.26], [3.05, 0.4, 3.09], [6.38, 3.51, 4.77], [0.7, 0.45, 1.57], [8.24, 4.88, 6.68], [7.34, 8.97, 8.33], [1.13, 2.85, 3.24], [0.45, 6.47, 10.9], [1.97, 1.02, 5.63], [10.86, 0.58, 4.17], [3.29, 9.61, 5.45], [4.37, 7.79, 2.6], [1.87, 5.93, 2.42], [5.84, 9.88, 3.95], [0.31, 9.45, 6.01], [8.76, 7.66, 10.72], [9.11, 7.83, 6.44], [5.71, 7.66, 6.35], [3.11, 7.9, 11.12], [10.72, 0.66, 7.09], [1.79, 10.85, 7.96], [7.49, 6.61, 4.24], [8.4, 10.51, 5.5], [9.79, 8.77, 3.75], [1.83, 10.36, 10.61], [9.78, 2.99, 8.41], [8.92, 11.0, 2.35], [3.1, 4.89, 11.14], [2.93, 6.64, 5.96], [7.82, 2.23, 10.6], [4.35, 10.11, 1.16], [5.08, 4.81, 7.2], [10.76, 9.15, 0.74], [8.31, 0.4, 8.38], [4.11, 9.61, 8.72], [3.11, 3.68, 5.51], [6.65, 2.5, 7.66], [5.33, 3.72, 9.96], [5.75, 0.36, 9.69], [5.69, 6.08, 0.49], [10.66, 0.86, 10.27], [4.04, 3.39, 2.67], [3.45, 1.69, 11.05], [0.2, 3.37, 6.03], [0.15, 6.63, 4.95], [9.78, 2.47, 1.77], [9.47, 4.5, 3.97], [9.13, 4.85, 11.05], [5.96, 8.6, 10.64], [7.12, 6.0, 9.14], [7.53, 8.27, 1.91], [10.43, 9.46, 9.0], [4.79, 5.62, 4.21], [6.14, 1.23, 1.58]]}}, "density": {"method": "The volume that VASP's r²SCAN gave after the learned potential's quench.", "known_error": "Against 31 measured amorphous metals it was 3% high on average, and its root-mean-square error in a change was 9%.", "g_per_cm3": 14.5}, "resistivity": {"method": "Calculated by the Kubo–Greenwood formula, in r²SCAN without spin, by our plane-wave PAW DFT code, at 500 eV on a shifted 3×3×3 mesh. The formula's delta function is broadened to a half-width of 0.1 eV at 1/e of its height. The conductivity is averaged over the axes. The structure is VASP's relaxed one, with no thermal motion, so the temperature enters only by the Fermi function. Spin–orbit coupling, localisation beyond the cell, and a real sample's impurities, voids and surfaces are left out.", "known_error": "It narrowly missed our bar on 93 measured amorphous metals with under 40% of Mn, Fe and Co. It was about 10% low on average, and the root-mean-square error of the logarithm was 26% (32% among films), against 53% for one constant. By a split made afterwards, the 71 that are based on transition metals give 21% against 28%, with 83% of clearly different pairs in the right order, where our bar is 85%. All ten that measure over 300 µΩ cm came out at 0.4 to 0.7 of that. Only one of the 93 held nitrogen, and none was a boride or phosphide of an early transition metal.", "cautions": ["Some of these results are doubtful; see the notes after them."], "at_300_k_microohm_cm": 230.0, "at_other_broadenings_microohm_cm": {"0.05 eV": 268.0, "0.2 eV": 220.0, "0.4 eV": 206.0}, "notes_on_the_results": {"cautions": ["In this cell, the program found no broadening at which the conductivity is level at 300 K.", "The ten checked alloys that were calculated at over 200 µΩ cm came out at 0.5 to 1.4 of their measured values, and mostly too low."]}}, "density_of_states": {"method": "Our sums over the same levels, in r²SCAN without spin, by our plane-wave PAW DFT code, each broadened by exp(−x²/s²) with s = 0.15 eV, and counting both spins.", "known_error": "It wasn't checked against measurements. A measured Sommerfeld coefficient is larger than the bare one, by the electrons' coupling to vibrations and spins.", "at_the_fermi_level_per_ev_and_atom": 0.44}, "run_times": ["r²SCAN ground state and Kubo–Greenwood sums in our DFT code (100 atoms): 188 s on 16 vCPUs (AMD EPYC)."]}